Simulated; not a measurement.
{"formula": "TlHgRhF6", "space_group": "P312", "property": "Bader charges", "method": {"name": "r²SCAN, with Bader's analysis of the density", "program": "our DFT code", "known_error": "In our tests on over 100 crystals, our DFT code's and VASP's mean charges of an element differed by 0.01 e in the median, and by about 0.3 e at most, in perchlorates, where our DFT code's match a calculation with all the electrons."}, "notes": ["A Bader charge is not an oxidation state: in a salt it's usually smaller, and in an alloy it also counts how the atoms share the space.", "Our own script averages the atoms' charges, and gives any maximum of the density on a bond between two like atoms of a non-metal or metalloid to those atoms.", "The values leave out spin–orbit coupling.", "The remaining notes are on the crystal's structure and ground state.", "In our tests on compounds of Rh, Ir, Pd, Pt or Au with oxygen or a halogen, the gap in r²SCAN was typically 30 to 50% narrower than HSE06's, which may itself be too wide.", "With spin–orbit coupling a gap in r²SCAN is usually too narrow, so it needn't be nearer the real one than the gap without."], "structure": {"cell": {"a": 5.845, "c": 5.591}, "sites": [["Tl", "1a", 0, 0, 0], ["Hg", "1d", "1/3", "2/3", 0.5], ["Rh", "1f", "2/3", "1/3", 0.5], ["F", "6l", 0.3884, 0.0447, 0.6932]], "relaxed_in": "r²SCAN", "starting_structure": "a calculated one from the Alexandria database"}, "values": {"mean_charges_e": {"Tl": 0.95, "Hg": 1.29, "Rh": 1.68, "F": -0.65}, "mean_basin_volumes_Å3": {"Tl": 31.8, "Hg": 20.2, "Rh": 12.0, "F": 15.7}}, "ground_state": {"method": "r²SCAN", "program": "our DFT code", "energy_above_hull_meV_per_atom": 18, "magnetic_order": "none"}, "notes_on_the_results": {"notes": ["The basins leave out 4% of the cell, where the density is under 0.001 electrons per bohr³."]}, "run_times": {"this_property": ["Our DFT code, r²SCAN single point with Bader charges (9 atoms, 7×7×7 k-mesh): 22 s on 4 vCPUs (Intel Xeon)."]}}